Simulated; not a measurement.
{"formula": "Ca2PdZn", "space_group": "P4/mmm", "property": "electric field gradients and quadrupole couplings", "method": {"name": "r²SCAN", "program": "our DFT code", "known_error": "In our tests on 74 crystals, 83 quadrupole couplings of various elements lay typically 10% from the measured ones, and within 25% four times in five, though small ones can be far off."}, "notes": ["The gradients are for atoms at rest. Vzz is the tensor's principal value of largest size. A coupling is the size of eQVzz/h, for the isotope's tabulated quadrupole moment Q (Stone, IAEA, INDC(NDS)-0833, 2021).", "The gradient at Pd is what is left of large parts that cancel. In our repeats of gradients over 0.3 × 10²¹ V/m² that passed our other checks, our DFT code's and VASP's sizes differed by over a quarter at 3 of 36 sites of Pd and 12 of 55 of Pt."], "caution": "Some of these results are doubtful; see the notes after them.", "values": {"sites": {"Ca": {"Vzz_1e21_V_per_m2": 0.57, "asymmetry": 0.27, "isotope": "43Ca", "quadrupole_coupling_size_MHz": 0.558, "highest_NQR_line_MHz": 0.119}, "Pd": {"Vzz_1e21_V_per_m2": 2.14, "asymmetry": 0.0, "isotope": "105Pd", "quadrupole_coupling_size_MHz": 34.2, "highest_NQR_line_MHz": 10.3}, "Zn": {"Vzz_1e21_V_per_m2": -1.63, "asymmetry": 0.0, "Vzz_axis": "along c", "isotope": "67Zn", "quadrupole_coupling_size_MHz": 4.79, "highest_NQR_line_MHz": 1.44}}}, "structure": {"cell": {"a": 5.013, "c": 3.628}, "sites": [["Ca", "2e", 0, 0.5, 0.5], ["Pd", "1a", 0, 0, 0], ["Zn", "1c", 0.5, 0.5, 0]], "relaxed_in": "r²SCAN", "starting_structure": "a calculated one from the Alexandria database"}, "ground_state": {"method": "r²SCAN", "program": "our DFT code", "energy_above_hull_meV_per_atom": 97, "magnetic_order": "none"}, "notes_on_the_results": {"notes": ["At Ca and Pd, a coarser mesh of k-points may change the gradient by up to a quarter, or by 0.04 × 10²¹ V/m² where it is small.", "The remaining notes are on the crystal's structure and ground state.", "Another structure of this formula, one from OQMD in space group P2_1/m, lies 96 meV per atom below the crystal."]}, "run_times": {"this_property": ["Our DFT code, r²SCAN single point with electric field gradients (4 atoms, 10,752 k-points): 18 s on 16 vCPUs (Intel Xeon).", "Our DFT code, r²SCAN single point with electric field gradients (4 atoms, 4,096 k-points): 29 s on 4 vCPUs (Intel Xeon).", "Together these used 6.7 vCPU-minutes."]}}